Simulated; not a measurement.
{"reaction": "SnH3(NMe2) → SnH3 + NMe2", "what": "Loss of NMe2 from (dimethylamido)trihydridotin as a radical, in the gas", "ligands": {"NMe2": "dimethylamido"}, "about": "Each species is calculated as one uncharged molecule in vacuum, in its lowest form found, whatever its form in a real solid, liquid or vapour. Molecules are chosen to fill series, and some have never been made.", "series": ["Loss of NMe2 from MH3(NMe2) as a radical, in the gas", "Loss of X from SnH3X as a radical, in the gas", "Loss of NMe2 from Sn(NMe2)Z3 as a radical, in the gas", "Loss of NMe2 from Sn(NMe2)ₙH₄₋ₙ as a radical, in the gas"], "method": {"program": "The DFT code, in Gaussian basis sets, with all electrons and scalar relativity (X2C).", "structures": "Shapes, conformers and spins were searched with the learned potential OrbMol-v2. The lowest few of each spin were then relaxed in PBE0-D3(BJ), which also gave the harmonic vibrations. That used x2c-TZVPPall on C and H, and the energies' basis on other atoms.", "energies": "Single points on those structures, each with a search for lower electronic states, in x2c-TZVPPall (quadruple zeta from K on) with added diffuse functions, and with no counterpoise correction. Open shells are unrestricted, and so is a singlet where that lowers it. Each species has the spin that is lowest in ωB97M-V, which is the main method. ωB97M(2) is a double hybrid.", "CCSD(T)": "On restricted Hartree–Fock orbitals, in x2c-TZVPPall, plus MP2's change on going to x2c-QZVPPall with added diffuse functions. Hf to Hg instead have cc-pwCVTZ-PP and cc-pwCVQZ-PP, with core potentials. The valence is correlated, with any shells just under it, and the rest is frozen. It isn't extrapolated to a complete basis.", "thermal_terms": "An ideal gas at 1 bar, of rigid rotors with PBE0-D3(BJ)'s unscaled harmonic vibrations. The entropy of modes under about 100 cm⁻¹ is damped by Grimme's formula. Only one conformer counts, so entropies and free energies of floppy molecules are rough. All the methods share these terms, and the spin–orbit shift.", "charges_and_bond_orders": "Intrinsic charges and spin populations come from the DFT code's own form of intrinsic atomic orbitals, and bond orders are Wiberg–Mayer indices in similar orbitals.", "spin_orbit_coupling": "Its shift is that of self-consistent two-component PBE0, in a triple-zeta basis with spin–orbit core potentials on heavy atoms. A light degenerate radical has its first-order lowering instead, and a free F, Cl or Br atom has its hydride's shift plus that lowering (an atom's from the DFT code's built-in PBE atom)."}, "check_against_measurements": "This reaction counts as unchecked, as the check had too few cases like it. On 36 measured main-group bond enthalpies (nearly all to H, halogens or alkyls, and none of them to Ga or In), ωB97M-V is off by a mean of 10 kJ/mol (3.1%), and passes the marks that were set beforehand.", "check_of_the_search": "Of 139 random reactions that were searched again, with 2.5 times the effort and other random starts, 0 of 263 species and 2 of 32 saddles came out over 4 kJ/mol lower. The largest fall in a barrier was 41 kJ/mol (13%). The reaction enthalpies moved by a mean of 0.1 kJ/mol (0.04%). That leaves out 1 whose repeat hadn't ended.", "products_less_reactants": {"enthalpy_at_298_K_kJ_per_mol": {"ωB97M-V": 248.3, "PBE0-D3(BJ)": 236.8, "r²SCAN-D4": 222.8, "ωB97M(2)": 258.2, "CCSD(T)": 256.8}, "agreement": "The 5 values agree on its sign. They span 35 kJ/mol, or 14% of ωB97M-V's.", "its_parts_kJ_per_mol": {"ωB97M-V electronic energy": 261.8, "spin–orbit shift": -0.4, "PBE0-D3(BJ) zero-point energy": -17.4, "heating to 298 K": 4.3}, "PBE0-D3(BJ)_entropy_at_298_K_J_per_mol_K": 169, "ωB97M-V_Gibbs_energy_at_1_bar_kJ_per_mol": {"298 K": 198, "500 K": 164, "700 K": 131}, "D3(BJ)_dispersion's_part_of_PBE0's_value_kJ_per_mol": 9.8}, "the_broken_bond_in_PBE0-D3(BJ)": {"ligand": "NMe2", "distances_Å": {"Sn–N": 2.032}, "bond_order": 0.82, "relaxed_force_constant_N_per_m": 263, "ligand's_intrinsic_charge_e": -0.37, "ligand's_Bader_charge_e": -0.54, "electronic_energy_to_part_the_unrelaxed_fragments_kJ_per_mol": 252, "their_relaxation_afterwards_kJ_per_mol": {"the rest": -1, "the ligand": -2}}, "ceilings_on_the_rate": {"method": "A rough ceiling, as no path was searched: the equilibrium constant, times the rate at which the two products would rejoin if every collision of hard spheres 5 Å across did so, and at most kT/h. A barrier to rejoining, a change of spin or the need to line up makes the real rate lower, perhaps by powers of ten. It's the forward rate alone, in the high-pressure limit, so a small molecule at a reactor's pressure can be far slower, and a surface far faster. The rates aren't checked against measurements, and an error of 10 kJ/mol changes one 8-fold at 300 °C. The methods share their entropies, whose error can be tenfold too, and isn't in the spread.", "200 °C": {"log10_of_the_rate_per_s": {"ωB97M-V": -8.8, "PBE0-D3(BJ)": -7.5, "r²SCAN-D4": -6.0, "ωB97M(2)": -9.9, "CCSD(T)": -9.7}, "spread_across_methods_in_powers_of_ten": 3.9, "in_ωB97M-V": {"set_by": "the products' parting", "ΔH_kJ_per_mol": 247, "log10_of_the_prefactor_of_exp(−ΔH/RT)_per_s": 18.5}}, "300 °C": {"log10_of_the_rate_per_s": {"ωB97M-V": -4.1, "PBE0-D3(BJ)": -3.0, "r²SCAN-D4": -1.7, "ωB97M(2)": -5.0, "CCSD(T)": -4.8}, "spread_across_methods_in_powers_of_ten": 3.2, "in_ωB97M-V": {"set_by": "the products' parting", "ΔH_kJ_per_mol": 246, "log10_of_the_prefactor_of_exp(−ΔH/RT)_per_s": 18.4}}, "400 °C": {"log10_of_the_rate_per_s": {"ωB97M-V": -0.8, "PBE0-D3(BJ)": 0.1, "r²SCAN-D4": 1.2, "ωB97M(2)": -1.5, "CCSD(T)": -1.4}, "spread_across_methods_in_powers_of_ten": 2.7, "in_ωB97M-V": {"set_by": "the products' parting", "ΔH_kJ_per_mol": 245, "log10_of_the_prefactor_of_exp(−ΔH/RT)_per_s": 18.3}}}, "species": [{"species": "SnH3(NMe2)", "name": "(dimethylamido)trihydridotin", "formula": "C2H9NSn", "spin": "singlet", "starts_relaxed": {"by the learned potential": 16, "by DFT, until clearly higher": 1}, "in_PBE0-D3(BJ)": {"bonds_to_the_centre": [{"ligand": "H", "count": 2, "distances_Å": {"Sn–H": 1.707}, "bond_order": 0.94, "relaxed_force_constant_N_per_m": 221, "ligand's_intrinsic_charge_e": -0.14}, {"ligand": "H", "count": 1, "distances_Å": {"Sn–H": 1.721}, "bond_order": 0.9, "relaxed_force_constant_N_per_m": 207, "ligand's_intrinsic_charge_e": -0.17}, {"ligand": "NMe2", "count": 1, "distances_Å": {"Sn–N": 2.032}, "bond_order": 0.82, "relaxed_force_constant_N_per_m": 263, "ligand's_intrinsic_charge_e": -0.37}], "angles_degrees": {"H–Sn–H": [110, 113], "H–Sn–N": [106, 111]}, "centre's_charge_e": {"intrinsic": 0.82, "Bader": 1.59}, "dipole_moment_D": 0.37, "highest_filled_level_eV": -6.09, "orbital_gap_eV": 5.76, "zero_point_energy_kJ_per_mol": 266.3, "entropy_at_298_K_J_per_mol_K": 350, "strongest_harmonic_infrared_bands_[cm⁻¹,km/mol]": [[682, 188], [707, 140], [1886, 182], [1950, 265], [2942, 210]], "atoms_Å": "Sn 0.000 0.000 0.000; H -0.862 0.688 -1.303; H -1.073 -0.373 1.293; H 1.272 0.993 0.555; C 1.832 -2.340 0.123; N 0.882 -1.676 -0.737; C 0.020 -2.615 -1.414; H 1.364 -2.940 0.922; H 2.456 -3.024 -0.466; H 2.500 -1.616 0.595; H 0.620 -3.299 -2.028; H -0.580 -3.239 -0.730; H -0.668 -2.095 -2.085"}}, {"species": "SnH3", "name": "tin trihydride", "formula": "H3Sn", "spin": "doublet", "⟨S²⟩_in_ωB97M-V": 0.751, "starts_relaxed": {"by the learned potential": 16, "by DFT, until clearly higher": 3}, "in_PBE0-D3(BJ)": {"bonds_to_the_centre": [{"ligand": "H", "count": 3, "distances_Å": {"Sn–H": 1.716}, "bond_order": 0.96, "relaxed_force_constant_N_per_m": 209, "ligand's_intrinsic_charge_e": -0.13}], "angles_degrees": {"H–Sn–H": [110]}, "centre's_charge_e": {"intrinsic": 0.38, "Bader": 1.01}, "centre's_intrinsic_spin_population": 0.93, "dipole_moment_D": 0.27, "highest_filled_level_eV": -6.13, "orbital_gap_eV": 3.09, "zero_point_energy_kJ_per_mol": 46.1, "entropy_at_298_K_J_per_mol_K": 240, "strongest_harmonic_infrared_bands_[cm⁻¹,km/mol]": [[632, 93], [697, 132], [1870, 29], [1907, 440]], "atoms_Å": "Sn 0.000 0.000 0.000; H 1.246 -0.914 -0.747; H 0.474 1.646 0.113; H -0.314 -0.622 1.568"}}, {"species": "NMe2", "name": "dimethylaminyl radical", "formula": "C2H6N", "smiles": "C[N]C", "spin": "doublet", "⟨S²⟩_in_ωB97M-V": 0.754}], "run_times": ["search over shapes, conformers and spins, with the learned potential OrbMol-v2, 3 runs (4 to 13 atoms): 11 to 38 s each on 4 vCPUs (AMD EPYC).", "PBE0-D3(BJ) relaxations and vibrations, in the DFT code, 3 runs (4 to 13 atoms): 16 to 65 s each on 4 vCPUs (AMD EPYC).", "single points in four functionals, with PBE0's charges and bond orders, in the DFT code, 3 runs (4 to 13 atoms): 15 to 70 s each on 4 vCPUs (AMD EPYC).", "PBE0 single points without and with spin–orbit coupling, in the DFT code, 3 runs (4 to 13 atoms): 5 to 23 s each on 4 vCPUs (AMD EPYC).", "CCSD(T) in a triple-zeta basis, and MP2 in a quadruple-zeta one, in the DFT code (13 atoms): 49 s on 16 vCPUs (AMD EPYC).", "CCSD(T) in a triple-zeta basis, and MP2 in a quadruple-zeta one, in the DFT code (4 atoms): 10 s on 4 vCPUs (AMD EPYC).", "CCSD(T) in a triple-zeta basis, and MP2 in a quadruple-zeta one, in the DFT code (9 atoms): 28 s on 8 vCPUs (AMD EPYC).", "PBE0-D3(BJ) single points of the two unrelaxed fragments, in the DFT code (4 atoms): 6 s on 4 vCPUs (AMD EPYC)."]}